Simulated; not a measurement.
{"formula": "Ba3Ge2B6O16", "space_group": "P-1", "property": "lattice thermal conductivity", "of": {"temperature_K": 600}, "method": {"name": "the phonons' Boltzmann equation with three-phonon, four-phonon and isotope scattering, and wave-like tunnelling between branches, on forces from r²SCAN", "program": "The DFT code, phono3py 4.13 and FourPhonon 1.3, with our own scripts for the force constants", "known_error": "In our test of r²SCAN near 300 K on 7 crystals with such strongly damped phonons, it was typically a factor of 1.4 from the measured value, and mostly too low."}, "notes": ["The conductivity is a mean over directions, for the perfect lattice as it is at 0 K, whether or not that survives to this temperature.", "The force constants were fitted to the forces in 142 randomly displaced supercells, with Born charges found by perturbation theory with r²SCAN.", "The strongest bonds set the cubic forces' share, which says little of a loosely held atom.", "The carriers' medians are weighted by the heat that each mode carries, and that of the free path needn't be the product of the other two. These medians follow whichever modes still carry the heat, so more scattering can raise them.", "Branches are counted from the lowest at each wavevector.", "The phonons' mesh has 225 wavevectors, and a listed mode's share of the heat is that of all its equivalent wavevectors together. The modes nearest Γ also stand for the longer waves that the mesh misses, so their shares, and those of the lowest frequencies, depend on the mesh. The four-phonon rates are sampled at random, so the lifetime and share of a mode that is scattered mostly that way can be far off.", "Tunnelling between branches is in the conductivity, and is left out of the shares of the heat and of the medians.", "The grains' walls are taken to scatter every phonon. The values by axis within one grain have the bulk crystal's tunnelling.", "An element's sites are numbered in the order in which the structure lists them.", "Wavevectors q are in the reciprocal axes of the conventional cell.", "The remaining notes are on the crystal's structure and ground state.", "The gap in r²SCAN is typically 20 to 30% too narrow, by our tests."], "caution": "Some of these results are doubtful; see the notes after them.", "values": {"conductivity_W_per_m_K": 1.3, "conductivity_by_axis_W_per_m_K": {"a": 1.4, "b": 0.88, "c": 1.6}, "isotopically_pure_conductivity_W_per_m_K": 1.3, "conductivity_in_100_nm_grains_W_per_m_K": 1.2, "conductivity_by_axis_within_one_100_nm_grain_W_per_m_K": {"a": 1.4, "b": 0.83, "c": 1.5}, "frequency_below_which_heat_is_carried_in_100_nm_grains_cm-1": {"50%": 73, "90%": 379}, "percent_of_heat_by_the_lowest_three_branches_in_100_nm_grains": 49, "lattice_thermal_diffusivity_mm2_per_s": 0.44, "isochoric_heat_capacity_MJ_per_m3_K": 2.94, "heat_carriers": {"median_free_path_nm": 2.2, "median_speed_km_per_s": 2.4, "median_lifetime_ps": 1.4, "percent_of_heat_capacity_that_carries_half_the_heat": 1.2}, "frequency_below_which_heat_is_carried_cm-1": {"50%": 64, "90%": 336}, "percent_of_heat_by_frequency_cm-1": {"0 to 100": 63, "100 to 200": 17, "200 to 300": 9, "300 to 400": 3, "400 to 500": 1, "500 to 600": 1, "600 to 700": 1, "700 to 800": 1, "800 to 900": 1, "over 900": 4}, "percent_of_heat_by_branch": {"1": 19, "2": 20, "3": 14, "4": 3, "5": 2, "6": 1, "7 to 81": 41}, "modes_that_carry_the_most_heat": [{"branch": 1, "at": "q = (0, 0, 1/5)", "equivalent_wavevectors": 2, "frequency_cm-1": 21, "speed_km_per_s": 2.7, "lifetime_ps": 19, "percent_of_heat": 4.3}, {"branch": 3, "at": "q = (1/9, 0, 0)", "equivalent_wavevectors": 2, "frequency_cm-1": 45, "speed_km_per_s": 5.5, "lifetime_ps": 3.8, "percent_of_heat": 3.2}, {"branch": 2, "at": "q = (0, 0, 1/5)", "equivalent_wavevectors": 2, "frequency_cm-1": 31, "speed_km_per_s": 3.7, "lifetime_ps": 7.3, "percent_of_heat": 3.1}, {"branch": 3, "at": "q = (0, 1/5, 0)", "equivalent_wavevectors": 2, "frequency_cm-1": 44, "speed_km_per_s": 4.5, "lifetime_ps": 4.2, "percent_of_heat": 3.0}, {"branch": 2, "at": "q = (0, 1/5, 0)", "equivalent_wavevectors": 2, "frequency_cm-1": 29, "speed_km_per_s": 3.2, "lifetime_ps": 8.0, "percent_of_heat": 3.0}, {"branch": 1, "at": "q = (1/9, 0, 1/5)", "equivalent_wavevectors": 2, "frequency_cm-1": 30, "speed_km_per_s": 3.1, "lifetime_ps": 6.9, "percent_of_heat": 2.0}, {"branch": 1, "at": "q = (1/9, 0, 0)", "equivalent_wavevectors": 2, "frequency_cm-1": 20, "speed_km_per_s": 3.0, "lifetime_ps": 7.6, "percent_of_heat": 2.0}, {"branch": 1, "at": "q = (0, 1/5, 1/5)", "equivalent_wavevectors": 2, "frequency_cm-1": 29, "speed_km_per_s": 2.6, "lifetime_ps": 7.3, "percent_of_heat": 1.6}], "heat_capacity_weighted_anharmonic_linewidth_percent_of_frequency": 5.9, "that_linewidth_without_four_phonon_scattering_percent": 3.5, "cubic_forces_at_classical_thermal_displacements_percent_of_harmonic": 19, "four_phonon_percent_of_heat_carrying_phonons_scattering": 34, "tunnelling_percent_of_conductivity": 50}, "structure": {"cell": {"a": 5.107, "b": 7.649, "c": 8.636, "alpha": 77.4, "beta": 77.34, "gamma": 88.23}, "sites": [["Ba", "1a", 0, 0, 0], ["Ba", "2i", 0.1185, 0.5788, 0.7406], ["Ge", "2i", 0.2708, 0.1696, 0.558], ["B", "2i", 0.3093, 0.7559, 0.2948], ["B", "2i", 0.4604, 0.3044, 0.9729], ["B", "2i", 0.4702, 0.0918, 0.2464], ["O", "2i", 0.0178, 0.7178, 0.3717], ["O", "2i", 0.1944, 0.3221, 0.9956], ["O", "2i", 0.2673, 0.1765, 0.3556], ["O", "2i", 0.2899, 0.9555, 0.6783], ["O", "2i", 0.3668, 0.9392, 0.2034], ["O", "2i", 0.3707, 0.6333, 0.1805], ["O", "2i", 0.4129, 0.7749, 0.9027], ["O", "2i", 0.4604, 0.7031, 0.4261]], "relaxed_in": "r²SCAN", "starting_structure": "a measured one from the Crystallography Open Database"}, "ground_state": {"method": "r²SCAN", "program": "dft", "energy_above_hull_meV_per_atom": 0, "magnetic_order": "none"}, "notes_on_the_results": {"notes": ["The conductivity would be 38% higher without four-phonon scattering, and unchanged in the relaxation-time approximation.", "Our own correction for the longest sound waves, which phono3py's mesh samples poorly, gives 8% of the conductivity.", "Tunnelling isn't calculated again for the mean values without four-phonon scattering, with one isotope of each element and in grains, but is held at 0.65 W/(m K).", "By the fitted force constants, the lowest optical mode at Γ is 65 cm⁻¹, with 46% of its kinetic energy on O (21% on O1) and 45% on Ba (30% on Ba1 and 15% on Ba2); and the lowest mode of the waves that double the cell, at q = (0, 1/2, 0), is 29 cm⁻¹, with 42% of its kinetic energy on Ba (28% on Ba1 and 14% on Ba2), 32% on O and 20% on Ge. Under 40 cm⁻¹ the fit can be off by tens of cm⁻¹, and can hide a weak instability.", "At 600 K its phonons are strongly damped. Heat then also shifts their frequencies, which is left out, and can change the value by a third or more.", "A separate calculation of its harmonic spectrum, by frozen waves, found no imaginary mode at its own wavevectors."]}, "run_times": {"this_property": ["Drawing of randomly displaced supercells: 4 s on 4 vCPUs (AMD EPYC).", "r²SCAN single point, 142 runs: from 6 s (81 atoms, 4 k-points) to 29 s (135 atoms, 6 k-points) on 16 vCPUs (AMD EPYC), summing to 34 min.", "r²SCAN single point, 4 runs: from 35 s (135 atoms, 1 k-point) to 40 s (81 atoms, 3 k-points) on 4 vCPUs (AMD EPYC), summing to 2.5 min.", "r²SCAN DFPT permittivity and Born charges with their ground state (27 atoms, 36 k-points, further k-points of its own for the field's response): 12 s on 16 vCPUs (AMD EPYC).", "phono3py and FourPhonon, phonon Boltzmann transport with three-phonon scattering and randomly sampled four-phonon processes, after a fit of force constants to given forces (27 atoms, 225 three-phonon q-points): 30 min on 16 vCPUs (AMD EPYC).", "Together these used 17 vCPU-hours."]}}